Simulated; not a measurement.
{"formula": "BaCuScTe3", "space_group": "Cmcm", "property": "Bader charges", "method": {"name": "r²SCAN+rVV10, with Bader's analysis of the density", "program": "our DFT code", "known_error": "In our tests on over 100 crystals, our DFT code's and VASP's mean charges of an element differed by 0.01 e in the median, and by about 0.3 e at most, in perchlorates, where our DFT code's match a calculation with all the electrons."}, "notes": ["Sites are numbered by element in the order of the structure's list, and are given only where an element's atoms differ by 0.05 e or more.", "A Bader charge is not an oxidation state: in a salt it's usually smaller, and in an alloy it also counts how the atoms share the space.", "Our own script averages the atoms' charges, and gives any maximum of the density on a bond between two like atoms of a non-metal or metalloid to those atoms.", "The values leave out spin–orbit coupling.", "The remaining notes are on the crystal's structure and ground state.", "r²SCAN+rVV10 puts Cu's and Ag's filled d levels too high, so such a compound's gap is typically 0.6 to 1.1 eV too narrow, and can close.", "With spin–orbit coupling a gap in r²SCAN+rVV10 is usually too narrow, so it needn't be nearer the real one than the gap without."], "values": {"mean_charges_e": {"Ba": 1.39, "Cu": 0.16, "Sc": 1.7, "Te": -1.09}, "charges_of_unlike_sites_e": {"Te1": -1.04, "Te2": -1.11}, "mean_basin_volumes_Å3": {"Ba": 27.5, "Cu": 15.5, "Sc": 11.9, "Te": 39.6}}, "structure": {"cell": {"a": 4.317, "b": 14.66, "c": 10.984}, "sites": [["Ba", "4c", 0, 0.2485, 0.25], ["Cu", "4c", 0, 0.5344, 0.25], ["Sc", "4a", 0, 0, 0], ["Te", "4c", 0, 0.9329, 0.25], ["Te", "8f", 0, 0.3672, 0.5523]], "relaxed_in": "r²SCAN+rVV10", "starting_structure": "a calculated one from the Open Quantum Materials Database"}, "ground_state": {"method": "r²SCAN+rVV10", "program": "our DFT code", "energy_above_hull_meV_per_atom": 0, "magnetic_order": "none"}, "notes_on_the_results": {"notes": ["The remaining notes are on the crystal's structure and ground state.", "The crystal's relaxation began in space group Pnma with 24 atoms in the primitive cell, and ended within 0.03 Å of the higher symmetry of space group Cmcm."]}, "run_times": {"this_property": ["Our DFT code, r²SCAN+rVV10 single point with Bader charges (12 atoms, 120 k-points): 42 s on 4 vCPUs (Intel Xeon)."]}}